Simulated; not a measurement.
{"formula": "RbRaUO4", "space_group": "I4mm", "property": "effective masses", "method": {"name": "r²SCAN+U without spin–orbit coupling or phonons, as the bare bands' conductivity masses, averaged over each edge's carriers at 300 K", "program": "The DFT code and BoltzTraP2 26.3.1"}, "notes": ["A carrier's mass is the harmonic mean over directions.", "The distance to the next band is the least at one k-point, among the states within 0.1 eV of the edge.", "The moments are held in their order, which a real crystal may have lost at 300 K. Another order, even of nearly the same energy, can halve or double a heavy mass.", "Values are capped at 50 mₑ. A heavier mass is only rough, and the interpolation's noise can make it far too light.", "These masses can depend strongly on the U, and with the same U two codes differed by a quarter in one of our tests. Real carriers in such a crystal may hop as small polarons, which are left out.", "In reality an actinide's 5f bands are much changed by spin–orbit coupling and by correlation, which are left out, so the figures for any edge that is made of them are only a rough guide.", "The remaining notes are on the crystal's structure and ground state.", "Nearly all the compounds of Ra from which the hull is built are copies of like elements' compounds, so a missing competing phase is likelier than usual.", "The ground state's moments on uranium are the spins alone, without the orbital moments that spin–orbit coupling brings. The real moments on uranium, and their order, may be quite different, or they may vanish.", "In our tests on UO₂, CeO₂ and CeF₃, the gap in r²SCAN+U was about 1 to 3 eV too narrow (against the measured gaps in Chen and Kaltsoyannis, J. Phys. Chem. C 126, 11426, 2022; Lukens et al., Chemical Science, 2023; and Itoh et al., Journal of Luminescence, 2009).", "With spin–orbit coupling a gap in r²SCAN+U is usually too narrow, so it needn't be nearer the real one than the gap without.", "r²SCAN+U can choose the wrong magnetic order, or give one to a crystal that really has none."], "caution": "Some of these results are doubtful; see the notes after them.", "values": {"electron_mass_mₑ": 2.9, "electron_masses_by_direction_mₑ": {"in the ab plane": 2.0, "along c": 26}, "electron_density_of_states_mass_mₑ": 5.0, "effective_density_of_conduction_states_at_300_K_per_cm3": 2.8e+20, "distance_to_the_next_conduction_band_of_its_spin_eV": 0.0, "hole_mass_mₑ": "over 50", "hole_masses_by_direction_mₑ": {"in the ab plane": "over 50", "along c": "over 50"}, "hole_density_of_states_mass_mₑ": 32, "effective_density_of_valence_states_at_300_K_per_cm3": 4.5e+21, "distance_to_the_next_valence_band_of_its_spin_eV": 1.07}, "structure": {"cell": {"a": 4.426, "c": 13.788}, "sites": [["Rb", "2a", 0, 0, 0], ["Ra", "2a", 0, 0, 0.299], ["U", "2a", 0, 0, 0.6454], ["O", "2a", 0, 0, 0.4975], ["O", "2a", 0, 0, 0.796], ["O", "4b", 0, 0.5, 0.1566]], "relaxed_in": "r²SCAN+U (U = 1 eV on uranium)", "starting_structure": "a guess, made by putting other elements into a known structure and scaling its cell"}, "ground_state": {"method": "r²SCAN+U", "program": "dft", "energy_above_hull_meV_per_atom": 0, "magnetic_order": "antiferromagnetic"}, "notes_on_the_results": {"notes": ["Holes: 190 mₑ in the ab plane and 21000 along c, with a harmonic mean of 280. Their density-of-states mass, with all bands and valleys, is 31.9 mₑ. At the edge's own wavevector, the next band of its spin lies 1.37 eV lower. Among the states within 0.1 eV of the edge, that vertical distance falls to about 1.07 eV.", "The magnetic cell is twice as large as the crystal's primitive cell. That folds the bands, so the next band can be the same one, brought from another wavevector."], "on_the_method": {"known_error": "We have no test on magnets or on bands as narrow as its holes', whose masses depend strongly on the functional and the U, and whose real carriers often hop as small polarons."}}, "run_times": {"this_property": ["r²SCAN+U single point with band energies, 5 runs (14 atoms, 144 k-points, spin-polarised): from 67 s (bands at 42 k-points) to 2.7 min (bands at 320 k-points) on 16 vCPUs (Intel Xeon), summing to 10 min.", "BoltzTraP2, band interpolation and Boltzmann transport (14 atoms, 8 bands, 400 irreducible k-points): 9 s on 4 vCPUs (Intel Xeon).", "Together these used 2.7 vCPU-hours."]}}